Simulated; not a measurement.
{"formula": "NbAuZn", "space_group": "I4mm", "property": "plasma frequency and Fermi velocity", "method": {"name": "r²SCAN", "program": "The DFT code and BoltzTraP2 26.3.1", "known_error": "In our tests on 28 metals, its plasma frequencies missed the measured ones by 13% in the median and were mostly too high, most of all in the magnets Fe and FeSn, at 1.7 and 2.6 times the measured."}, "notes": ["BoltzTraP2 interpolated the bands from 351 irreducible k-points. The sums over the Fermi surface are at 300 K, without spin–orbit coupling. The plasma frequency is Drude's, unscreened. All electrons are taken to have one mean free path λ, which isn't calculated. Correlations that make electrons heavier are left out."], "structure": {"cell": {"a": 2.921, "c": 11.415}, "sites": [["Nb", "2a", 0, 0, 0], ["Au", "2a", 0, 0, 0.3189], ["Zn", "2a", 0, 0, 0.6625]], "relaxed_in": "r²SCAN", "starting_structure": "a calculated one from the Alexandria database"}, "values": {"plasma_frequency_eV": 5.29, "rms_fermi_velocity_1e5_m_per_s": 7.4, "resistivity_times_mean_free_path_1e-16_ohm_m2": 13.6, "lowest_plasma_frequency_eV": 4.34, "highest_plasma_frequency_eV": 5.7, "resistivity_times_mean_free_path_along_best_axis_1e-16_ohm_m2": 11.6, "resistivity_times_mean_free_path_along_worst_axis_1e-16_ohm_m2": 20.8}, "ground_state": {"method": "r²SCAN", "program": "dft", "energy_above_hull_meV_per_atom": 22, "magnetic_order": "none"}, "notes_on_the_results": {"notes": ["The plasma frequency is 5.70 eV in the ab plane and 4.34 along c, with a root mean square of 5.29. On their own k-mesh, these sums have 0.32 states per eV and atom at the Fermi level.", "The resistivity times λ is 11.6 × 10⁻¹⁶ Ω m² in the ab plane and 20.8 along c, with a harmonic mean of 13.6."]}, "run_times": {"this_property": ["r²SCAN single point with band energies, 3 runs (3 atoms, 1,125 k-points): from 8 s (bands at 157 k-points) to 13 s (bands at 320 k-points) on 4 vCPUs (AMD EPYC), summing to 34 s.", "BoltzTraP2, band interpolation and Boltzmann transport, 2 runs (3 atoms, 3 bands): 8 s (157 irreducible k-points) and 9 s (351 irreducible k-points) on 4 vCPUs (Intel Xeon).", "Together these used 3.4 vCPU-minutes."]}}